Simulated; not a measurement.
{"material": "amorphous Zr₉₀Hf₁₀ oxide", "family": "amorphous high-κ oxides", "design": {"base": "Zr", "second": "Hf", "second_percent": 10, "third": null, "third_percent": 0, "fourth": null, "fourth_percent": 0, "nitrogen": 0}, "nominal_atomic_percent": {"Hf": 3.33, "O": 66.67, "Zr": 30.0}, "method": "The learned potential PET-MAD-S 1.6 cooled 6 melts of about 100 atoms (starting temperature 3600 to 4200 K) at 78 to 280 K/ps, with its pressure corrected to DFT's, to 45% of their starting temperature, and then to 300 K in a few ps. r²SCAN+rVV10 then relaxed each glass's atoms and volume at 0 K. Springs kept the hot anions from pairing. So fast a quench leaves more disorder than a real glass has, and the composition may really crystallise or unmix. VASP then calculated the cells in r²SCAN+rVV10 at one k-point, without spin. A cell counts as relaxed if no force is over 0.15 eV/Å. A learned potential proposes how the ions follow a strain or a field, and directions in which it slides are pinned. That can leave one cell's modulus a fifth too high. The moduli are Voigt's averages, an upper bound. Neighbours are counted within 1.32 times the cation's usual distance to its three nearest anions, and their means are over the cations. The mean bond length averages each kind of bond's median. The formation energy is from the elements' crystals and molecules, whose runs had their own cutoff and k-meshes, with no correction. The electrons' responses are plain r²SCAN's. The spectrum is of independent electrons on a finer mesh, with the empty bands raised by HSE06's shift. Tauc's line is fitted where α is 30,000 to 200,000 per cm, and no gap is given where it ends well below the cells' lowest transitions. The index is at 633 nm, from ε∞ in a finite field, with that spectrum's dispersion.", "check_against_measurements": {"summary": "Against measurements on dense films and bulk glasses of oxides and oxynitrides, this method's mean error, and its root-mean-square error in a change, were: density 1% low and 5% (45 cases); Young's modulus 18% low and 21% (29 cases); index 1% high and 3% (34 cases); dielectric constant κ 3% low and 37% (76 cases); Tauc gap 13% low and 23% (31 cases, and 1 with no value). Over amorphous materials of all sorts, they were 1% high and 2% for 50 bond lengths, and 1% high and 13% for 53 coordination numbers. No formation energy or thermal conductivity was compared.", "properties": {"density": {"bar": "met", "least_change_taken_as_resolved": "12%"}, "Young's modulus": {"bar": "missed, with an error in a change of 21% (23% among films), against a bar of 11% and 64% for predicting no change", "least_change_taken_as_resolved": "26%"}, "refractive index": {"bar": "missed, with an error in a change of 4.1% among films, against a bar of 3.5% and 19% for predicting no change", "least_change_taken_as_resolved": "7%"}, "dielectric constant κ": {"bar": "missed, with an error in a change of 37% (45% among films), against a bar of 15% and 90% for predicting no change", "least_change_taken_as_resolved": "57%"}, "Tauc gap": {"bar": "missed, with an error in a change of 23%, against a bar of 9% and 39% for predicting no change", "least_change_taken_as_resolved": "26%"}, "mean bond length": {"bar": "missed, with an error in a change of 2.7% among films, against a bar of 2% and 22% for predicting no change", "least_change_taken_as_resolved": "4%"}, "mean coordination number": {"bar": "missed, with an error in a change of 13% (15% among films), against a bar of 10% and 69% for predicting no change", "least_change_taken_as_resolved": "17%"}}}, "known_limit": "In the comparison with measurements, five of nine films with much La or Zr had a calculated κ of 1.6 to 1.8 times the measured one, though two of LaLuO₃ had a third too little. So a rise in κ that comes from adding either may not be real.", "density_g_per_cm3": {"mean": 5.982, "standard_error": 0.061, "cells": 6}, "youngs_modulus_gpa": {"mean": 147.738, "standard_error": 6.237, "cells": 6}, "refractive_index": {"mean": 2.216, "standard_error": 0.014, "cells": 4}, "static_dielectric_constant": {"mean": 25.274, "standard_error": 1.352, "cells": 4}, "tauc_gap_ev": {"mean": 5.123, "standard_error": 0.062, "cells": 4}, "mean_coordination": {"mean": 6.625, "standard_error": 0.073, "cells": 6}, "mean_bond_length_angstrom": {"mean": 2.134, "standard_error": 0.008, "cells": 6}, "formation_energy_ev_per_atom": {"mean": -3.675, "standard_error": 0.007, "cells": 6}, "reuss_lower_bound_on_youngs_modulus_gpa": 134.792, "neighbours": {"Hf": {"O": {"number": 6.6, "median_distance_angstrom": 2.12}}, "O": {"Hf": {"number": 0.33, "median_distance_angstrom": 2.12}, "Zr": {"number": 2.982, "median_distance_angstrom": 2.136}}, "Zr": {"O": {"number": 6.628, "median_distance_angstrom": 2.136}}}, "spectrum": {"note": "Near and below the gap it includes the defect states that so fast a quench leaves.", "photon_energy_ev": [4.1, 4.6, 5.1, 5.6, 6.1, 6.6, 7.1, 7.6, 8.1], "epsilon_2": [0.0, 0.0, 0.035, 0.485, 1.859, 3.725, 5.254, 6.047, 6.204]}, "notes_on_the_results": {"remarks": ["2 of the 6 melts showed Bragg peaks at first, and ended amorphous only when cooled again, faster.", "HSE06's highest filled and lowest empty levels at Γ, which may be a defect's, lie 4.80, 5.05, 5.11, 5.07 eV apart in the cells. It puts the six levels on each side of the gap 1.13 eV further apart, on average, than r²SCAN does.", "Tauc's line is fitted to the cells' mean r²SCAN spectrum of independent electrons, raised by that much, where α is 30,000 to 200,000 cm⁻¹. α first reaches 10,000 cm⁻¹ at 5.30 eV and 100,000 cm⁻¹ at 5.85 eV.", "The cells' own indices are 2.234, 2.174, 2.217, 2.237, and those cells' mean density is 6.049 g/cm³."]}, "run_times": ["melt and quench on the learned potential PET-MAD-S 1.6 (with VASP's single points, to correct its pressure), 6 runs (99 to 102 atoms): 4,714 to 11,367 s each on 4 vCPUs (AMD EPYC).", "r²SCAN+rVV10 relaxation in VASP, 6 runs (99 to 102 atoms): 262 to 916 s each on 16 vCPUs (AMD EPYC, Intel Xeon).", "r²SCAN response to a field in VASP, 4 runs (99 to 102 atoms): 1,298 to 2,363 s each on 16 vCPUs (AMD EPYC, Intel Xeon).", "r²SCAN+rVV10 force constants in VASP, 4 runs (99 to 102 atoms): 503 to 746 s each on 16 vCPUs (AMD EPYC).", "r²SCAN+rVV10 elastic constants in VASP, 6 runs (99 to 102 atoms): 731 to 1,259 s each on 16 vCPUs (AMD EPYC, Intel Xeon).", "HSE06 levels in VASP, 4 runs (99 to 102 atoms): 196 to 412 s each on 16 vCPUs (AMD EPYC, Intel Xeon).", "r²SCAN optical spectrum in VASP, 4 runs (99 to 102 atoms): 774 to 1,554 s each on 16 vCPUs (AMD EPYC, Intel Xeon)."]}